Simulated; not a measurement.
{"formula": "Ni(H2PO4)2·2H2O", "space_group": "P2_1/c", "property": "Bader charges", "method": {"name": "r²SCAN+U+rVV10 (U = 2.4 eV on Ni), with Bader's analysis of the density", "program": "our DFT code", "known_error": "In our tests on over 100 crystals, our DFT code's and VASP's mean charges of an element differed by 0.01 e in the median, and by about 0.3 e at most, in perchlorates, where our DFT code's match a calculation with all the electrons."}, "notes": ["Sites are numbered by element in the order of the structure's list, and are given only where an element's atoms differ by 0.05 e or more.", "A Bader charge is not an oxidation state: in a salt it's usually smaller, and in an alloy it also counts how the atoms share the space.", "Our own script averages the atoms' charges, and gives any maximum of the density on a bond between two like atoms of a non-metal or metalloid to those atoms.", "The remaining notes are on the crystal's structure and ground state.", "In our tests on oxides of divalent Mn or Ni, the gap in r²SCAN with a U was mostly too narrow, by up to 1.8 eV.", "r²SCAN+U+rVV10 can choose the wrong magnetic order, or give one to a crystal that really has none."], "structure": {"cell": {"a": 5.211, "b": 9.792, "c": 8.569, "beta": 124.29}, "sites": [["Ni", "2a", 0, 0, 0], ["H", "4e", 0.1199, 0.2209, 0.5095], ["H", "4e", 0.4126, 0.5755, 0.3393], ["H", "4e", 0.4244, 0.0487, 0.7323], ["H", "4e", 0.4641, 0.611, 0.1017], ["P", "4e", 0.0986, 0.7156, 0.8387], ["O", "4e", 0.0127, 0.1678, 0.8578], ["O", "4e", 0.1325, 0.6306, 0.3631], ["O", "4e", 0.1393, 0.1651, 0.6154], ["O", "4e", 0.4167, 0.6431, 0.9777], ["O", "4e", 0.462, 0.0363, 0.2047]], "relaxed_in": "r²SCAN+U+rVV10 (U = 2.4 eV on Ni)", "starting_structure": "a calculated one from the Materials Project"}, "values": {"mean_charges_e": {"Ni": 1.45, "H": 0.66, "P": 3.88, "O": -1.45}, "charges_of_unlike_sites_e": {"O1": -1.52, "O2": -1.52, "O3": -1.47, "O4": -1.47, "O5": -1.26}, "mean_basin_volumes_Å3": {"Ni": 9.0, "H": 1.4, "P": 2.8, "O": 15.5}}, "ground_state": {"method": "r²SCAN+U+rVV10", "program": "our DFT code", "energy_above_hull_meV_per_atom": 0, "magnetic_order": "antiferromagnetic"}, "run_times": {"this_property": ["Our DFT code, r²SCAN+U+rVV10 single point with Bader charges (42 atoms, 108 k-points, spin-polarised): 96 s on 16 vCPUs (AMD EPYC)."]}}